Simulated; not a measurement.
{"material": "amorphous SiO₂/largely crystalline HfO₂ with an oxide layer of 50% Mg and 50% W", "family": "dipole layers between amorphous silica and largely crystalline hafnia", "design": {"dopant": "Mg", "codopant": "W", "share": 50}, "added_cations_1e14_per_cm2": {"Mg": 3.63, "W": 3.63}, "method": "Learned potentials made this structure. NEP89 quenched the two films, and PET-MAD relaxed them, and then, with every mass set to 25 u, melted the middle of the stack at 5000 K, held it at 3200 K for 4.5 ps, cooled it to 1400 K in 9 ps and then to 100 K, and relaxed it. r²SCAN at 500 eV (PAW, Γ point, dipole correction) then relaxed it for up to 12 steps, towards 0.12 eV/Å. Atoms tagged 0 stayed where the potentials put them, and those tagged 2 moved as one body. The undoped stacks' and crystalline oxides' values were calculated beforehand in the DFT code, with the same PAW files. A threshold shift is the vacuum step of a blank, which is the same stack with a layer of HfO₂, less this stack's.", "check_against_measurements": "This method missed its check: for six elements, differences between mean shifts were 0.32 V off, where 0.25 was allowed and predicting no change gives 0.44. That supports a large change's direction, and not its size. The other quantities are unchecked. No measured shift was compared for W.", "limits": "There is no silicon channel, gate metal or fixed charge, and the layer was put at the interface by hand. The potentials have no explicit long-range electrostatics. PET-MAD's energies favour large dipoles more than r²SCAN's do, so it probably exaggerates differences between layers. The slab's free faces can set its gap. The melt's height is fixed by an assumed volume for each oxide, which the added thickness mostly repeats.", "note": "This is one small glass. Its step scatters from glass to glass by 0.6 to 1.2 V, depending on the layer, so only the mean of many is a prediction. A state's shares are as the DFT code divides it among the atoms, and another division would give other shares.", "zero_of_the_shifts": "The blank only adds HfO₂ to HfO₂, which should shift nothing, yet its vacuum step lies 0.26 ± 0.05 V from that of the stack with no layer, for an unknown cause. So the zero of these shifts is unsure by about that much, and those from the blank were mostly more negative than the measured ones. This layer's mean shift is negative from the blank and positive from the stack with no layer, so the calculation doesn't show which way it moves a threshold.", "threshold_shift_of_all_cells_V": {"mean": -0.218, "standard_error": 0.084, "cells": 128, "mean_from_the_stack_with_no_layer": 0.047}, "r2SCAN": {"vacuum_step_hafnia_less_silica_eV": -0.233, "slab_gap_eV": 1.713, "highest_filled_state_shares": {"Si": 0.0, "O": 0.95, "Hf": 0.05, "W": 0.0, "Mg": 0.0}, "lowest_empty_state_shares": {"Si": 0.03, "O": 0.39, "Hf": 0.0, "W": 0.58, "Mg": 0.0}, "threshold_shift_V": -2.169, "largest_force_left_eV_per_angstrom": 0.085, "dopants": {"Mg": {"effective_coordination_number": 4.37, "oxygen_bond_angstrom": 2.024, "share_of_its_oxygens_on_Si": 0.37, "share_of_its_oxygens_on_Hf": 0.74}, "W": {"effective_coordination_number": 4.8, "oxygen_bond_angstrom": 1.854, "share_of_its_oxygens_on_Si": 0.38, "share_of_its_oxygens_on_Hf": 0.52}}, "Si_O_Si_bridges": 41, "oxygens_on_one_Si": 14, "O_O_bonds": 0}, "structure_from_the_learned_potentials": {"cell_angstrom": [10.5, 10.5, 29.0], "elements": "Si O O O O O Si Si Si O O Si O O O O Si O Si O O Si Si O O O Si O O Si O O Si Si O Si O Si O O Si Si Si O O O O O Si O O O O O O O O O Si O O O Si O Si O Si O O O Si O Hf Hf Hf O O O O O O O O O O O O Hf Hf Hf O O Hf Hf Hf O Hf Hf O Hf Hf O O O O O Hf O O O Hf Hf O Hf O O O Hf O Hf O O O O O O O O Hf O O O O O O Hf Hf Hf O Hf O O O O O O W O O W O O Mg O W Mg O O O O Mg Mg O O O O O W", "tags": "111000101110100101011000000101000111100011001001010100101011011010010101222211222112211111121122212121211122111121112212211112222212212122211122111111111111111111111111", "positions_angstrom": [[9.181, 5.705, 11.162], [9.116, 5.13, 9.65], [4.923, 10.387, 10.039], [1.648, 9.165, 5.472], [3.771, 7.743, 5.094], [7.476, 1.032, 5.735], [8.364, 3.393, 12.748], [8.667, 5.42, 8.148], [4.437, 5.162, 12.264], [8.856, 2.151, 11.82], [1.64, 8.096, 11.955], [5.131, 8.196, 5.881], [8.694, 9.941, 11.651], [7.151, 5.95, 8.028], [3.136, 3.356, 7.038], [4.254, 8.147, 11.547], [9.757, 3.975, 6.126], [0.082, 5.568, 11.838], [4.71, 3.02, 7.01], [4.071, 2.049, 10.994], [2.605, 3.784, 9.353], [0.182, 9.459, 6.088], [2.316, 7.725, 5.791], [6.136, 0.165, 7.757], [9.752, 8.157, 5.751], [8.655, 4.036, 7.315], [6.038, 0.501, 6.198], [10.014, 9.36, 16.104], [9.465, 2.635, 5.321], [2.892, 7.33, 11.228], [4.958, 1.707, 6.072], [1.26, 6.576, 5.371], [10.224, 6.617, 5.936], [4.213, 0.464, 11.378], [5.335, 8.214, 14.975], [4.111, 3.267, 9.869], [5.256, 6.384, 12.974], [5.891, 5.716, 7.04], [1.317, 1.88, 8.339], [0.708, 3.971, 6.843], [6.386, 10.395, 9.326], [2.124, 9.403, 12.924], [0.189, 0.71, 8.498], [9.818, 6.382, 7.507], [8.685, 7.263, 11.059], [0.458, 9.828, 7.664], [9.933, 0.17, 5.372], [7.436, 0.991, 9.946], [9.016, 1.282, 6.089], [3.09, 7.24, 9.662], [6.062, 6.858, 5.866], [10.194, 0.647, 10.027], [9.345, 1.273, 7.709], [4.539, 5.926, 7.931], [2.071, 2.151, 15.371], [2.402, 7.455, 7.401], [6.947, 10.059, 16.724], [9.585, 5.311, 5.198], [8.797, 0.858, 10.849], [8.459, 1.735, 17.506], [4.741, 8.423, 7.452], [6.89, 8.386, 12.491], [3.291, 9.719, 18.174], [5.104, 2.772, 8.554], [7.879, 8.622, 11.189], [5.697, 9.625, 5.375], [1.774, 3.389, 7.908], [8.081, 4.774, 11.968], [5.662, 4.224, 6.44], [4.747, 4.505, 10.798], [3.788, 7.325, 8.208], [7.062, 8.959, 9.811], [4.419, 4.512, 23.466], [7.92, 9.764, 23.484], [6.169, 1.848, 22.369], [7.919, 0.732, 22.092], [8.275, 8.12, 17.871], [6.103, 2.012, 20.317], [6.171, 8.47, 23.853], [4.42, 3.259, 21.881], [7.923, 8.514, 21.899], [2.673, 9.712, 16.608], [10.099, 1.816, 15.355], [6.167, 5.659, 23.899], [6.166, 0.413, 23.905], [1.494, 4.544, 14.556], [0.853, 5.38, 19.516], [0.883, 7.506, 19.534], [4.642, 6.794, 19.302], [2.468, 4.351, 16.528], [8.017, 3.998, 18.36], [4.419, 0.732, 22.084], [8.132, 8.527, 19.878], [7.914, 2.128, 19.464], [4.419, 9.766, 23.481], [0.919, 0.733, 22.085], [0.919, 4.513, 23.471], [4.301, 2.632, 19.545], [4.422, 8.512, 21.898], [1.045, 0.27, 15.908], [7.918, 4.512, 23.47], [7.067, 3.812, 15.783], [2.669, 0.416, 23.902], [5.643, 2.589, 17.945], [6.294, 7.429, 20.167], [7.756, 0.034, 19.339], [2.671, 7.102, 22.378], [9.666, 3.22, 23.844], [8.151, 7.613, 15.318], [4.102, 0.61, 18.389], [1.011, 3.518, 19.465], [9.158, 3.429, 16.581], [9.672, 8.472, 23.855], [9.064, 10.262, 17.674], [9.997, 9.402, 19.392], [2.835, 3.609, 18.365], [7.92, 5.987, 22.086], [9.668, 1.85, 22.373], [5.1, 10.285, 12.663], [9.671, 7.103, 22.379], [2.671, 5.661, 23.899], [0.448, 0.691, 17.762], [5.874, 6.483, 17.496], [9.537, 7.14, 20.314], [9.866, 2.093, 20.092], [2.67, 3.22, 23.837], [0.915, 3.26, 21.887], [9.67, 0.415, 23.906], [2.669, 1.849, 22.368], [7.919, 3.26, 21.884], [0.471, 3.65, 17.377], [9.669, 5.66, 23.899], [0.921, 5.985, 22.085], [0.43, 7.363, 17.578], [0.92, 8.511, 21.897], [6.193, 4.485, 17.646], [0.919, 9.767, 23.48], [6.17, 7.103, 22.378], [6.168, 3.218, 23.838], [6.716, 8.126, 16.56], [2.828, 7.008, 20.151], [5.002, 4.749, 19.293], [4.421, 5.985, 22.08], [2.669, 8.473, 23.851], [2.74, 10.432, 11.801], [1.139, 10.1, 13.938], [9.842, 7.263, 16.094], [5.22, 1.646, 15.174], [2.934, 5.893, 12.056], [5.193, 8.404, 13.14], [0.477, 7.162, 14.753], [3.263, 8.615, 13.85], [0.88, 0.341, 19.783], [4.348, 8.447, 17.983], [5.607, 3.265, 14.712], [5.596, 0.872, 17.085], [4.444, 3.952, 13.372], [4.569, 4.164, 16.016], [6.917, 2.967, 13.389], [2.809, 6.198, 16.573], [3.365, 7.948, 15.893], [1.153, 6.084, 13.249], [2.134, 9.387, 19.235], [2.433, 1.976, 20.221], [1.151, 2.328, 12.651], [9.364, 5.521, 16.305], [9.452, 3.674, 13.956], [0.768, 2.868, 14.207]]}, "structure_after_r2SCAN": {"cell_angstrom": [10.5, 10.5, 29.0], "elements": "Si O O O O O Si Si Si O O Si O O O O Si O Si O O Si Si O O O Si O O Si O O Si Si O Si O Si O O Si Si Si O O O O O Si O O O O O O O O O Si O O O Si O Si O Si O O O Si O Hf Hf Hf O O O O O O O O O O O O Hf Hf Hf O O Hf Hf Hf O Hf Hf O Hf Hf O O O O O Hf O O O Hf Hf O Hf O O O Hf O Hf O O O O O O O O Hf O O O O O O Hf Hf Hf O Hf O O O O O O W O O W O O Mg O W Mg O O O O Mg Mg O O O O O W", "tags": "111000101110100101011000000101000111100011001001010100101011011010010101222211222112211111121122212121211122111121112212211112222212212122211122111111111111111111111111", "positions_angstrom": [[9.25, 5.791, 11.118], [9.124, 5.149, 9.638], [4.972, 10.445, 9.992], [1.648, 9.165, 5.472], [3.771, 7.743, 5.094], [7.476, 1.032, 5.735], [8.43, 3.506, 12.699], [8.667, 5.42, 8.148], [4.464, 5.221, 12.182], [8.933, 2.274, 11.756], [1.649, 8.145, 11.865], [5.131, 8.196, 5.881], [8.702, 10.039, 11.669], [7.151, 5.95, 8.028], [3.136, 3.356, 7.038], [4.281, 8.195, 11.442], [9.757, 3.975, 6.126], [0.173, 5.617, 11.73], [4.71, 3.02, 7.01], [4.111, 2.105, 10.977], [2.601, 3.803, 9.339], [0.182, 9.459, 6.088], [2.316, 7.725, 5.791], [6.136, 0.165, 7.757], [9.752, 8.157, 5.751], [8.655, 4.036, 7.315], [6.038, 0.501, 6.198], [10.096, 9.536, 15.897], [9.465, 2.635, 5.321], [2.912, 7.372, 11.185], [4.958, 1.707, 6.072], [1.26, 6.576, 5.371], [10.224, 6.617, 5.936], [4.253, 0.515, 11.321], [5.374, 8.324, 14.852], [4.117, 3.305, 9.849], [5.289, 6.439, 12.89], [5.891, 5.716, 7.04], [1.317, 1.88, 8.339], [0.708, 3.971, 6.843], [6.444, 10.452, 9.319], [2.153, 9.458, 12.803], [0.189, 0.71, 8.498], [9.818, 6.382, 7.507], [8.806, 7.365, 10.99], [0.458, 9.828, 7.664], [9.933, 0.17, 5.372], [7.471, 1.07, 9.932], [9.016, 1.282, 6.089], [3.075, 7.224, 9.632], [6.062, 6.858, 5.866], [10.208, 0.659, 10.022], [9.345, 1.273, 7.709], [4.539, 5.926, 7.931], [2.231, 2.203, 15.078], [2.402, 7.455, 7.401], [7.072, 10.208, 16.5], [9.585, 5.311, 5.198], [8.827, 0.943, 10.85], [8.576, 1.914, 17.267], [4.741, 8.423, 7.452], [6.934, 8.413, 12.404], [3.413, 9.894, 17.99], [5.104, 2.772, 8.554], [7.961, 8.698, 11.153], [5.697, 9.625, 5.375], [1.774, 3.389, 7.908], [8.143, 4.908, 11.953], [5.662, 4.224, 6.44], [4.761, 4.578, 10.71], [3.788, 7.325, 8.208], [7.154, 9.031, 9.767], [4.533, 4.665, 23.207], [8.034, 9.918, 23.225], [6.283, 2.001, 22.11], [8.033, 0.886, 21.833], [8.428, 8.253, 17.622], [6.216, 2.16, 20.077], [6.285, 8.623, 23.594], [4.534, 3.412, 21.622], [8.037, 8.667, 21.64], [2.804, 9.892, 16.421], [10.24, 1.914, 15.14], [6.281, 5.813, 23.64], [6.28, 0.567, 23.646], [1.577, 4.687, 14.434], [0.972, 5.521, 19.246], [0.996, 7.665, 19.316], [4.74, 6.954, 19.074], [2.563, 4.575, 16.386], [8.13, 4.176, 18.126], [4.533, 0.885, 21.825], [8.228, 8.686, 19.636], [8.009, 2.317, 19.226], [4.533, 9.92, 23.222], [1.033, 0.886, 21.826], [1.033, 4.667, 23.212], [4.414, 2.78, 19.323], [4.536, 8.665, 21.638], [1.16, 0.392, 15.713], [8.032, 4.665, 23.21], [7.129, 3.983, 15.579], [2.783, 0.569, 23.643], [5.792, 2.744, 17.74], [6.412, 7.575, 19.913], [7.844, 0.195, 19.087], [2.785, 7.255, 22.119], [9.78, 3.373, 23.586], [8.234, 7.788, 15.076], [4.223, 0.778, 18.214], [1.111, 3.656, 19.239], [9.252, 3.615, 16.341], [9.786, 8.626, 23.596], [9.186, 10.456, 17.472], [10.094, 9.584, 19.184], [2.932, 3.746, 18.152], [8.034, 6.141, 21.827], [9.782, 2.004, 22.114], [5.134, 10.332, 12.585], [9.785, 7.256, 22.12], [2.785, 5.814, 23.64], [0.57, 0.864, 17.545], [5.989, 6.644, 17.27], [9.641, 7.303, 20.055], [9.968, 2.243, 19.842], [2.784, 3.374, 23.578], [1.029, 3.413, 21.628], [9.784, 0.569, 23.647], [2.783, 2.002, 22.108], [8.033, 3.414, 21.625], [0.576, 3.796, 17.111], [9.783, 5.814, 23.64], [1.035, 6.138, 21.826], [0.553, 7.568, 17.363], [1.034, 8.664, 21.638], [6.295, 4.658, 17.444], [1.033, 9.92, 23.221], [6.284, 7.256, 22.118], [6.282, 3.371, 23.579], [6.843, 8.287, 16.356], [2.933, 7.162, 19.909], [5.087, 4.908, 19.06], [4.535, 6.138, 21.822], [2.783, 8.626, 23.592], [2.777, 10.461, 11.669], [1.166, 10.198, 13.765], [9.902, 7.458, 15.927], [5.296, 1.743, 15.052], [2.964, 5.95, 12.018], [5.234, 8.447, 13.029], [0.551, 7.323, 14.594], [3.293, 8.662, 13.721], [0.987, 0.505, 19.571], [4.466, 8.627, 17.785], [5.664, 3.364, 14.578], [5.739, 1.006, 16.93], [4.461, 3.993, 13.25], [4.625, 4.3, 15.851], [6.968, 3.035, 13.255], [2.961, 6.394, 16.528], [3.483, 8.114, 15.791], [1.192, 6.204, 13.156], [2.24, 9.552, 19.025], [2.539, 2.118, 19.979], [1.194, 2.51, 12.453], [9.429, 5.718, 16.154], [9.501, 3.802, 13.916], [0.902, 2.985, 14.057]]}, "run_times": ["melt and quench of 2 cells with the learned potential PET-MAD, 64 runs (168 atoms): 2,163 to 6,279 s each on 4 vCPUs (AMD EPYC, Intel Xeon).", "r²SCAN relaxation, 128 runs (168 atoms): 108 to 1,215 s each on 16 vCPUs (AMD EPYC, Intel Xeon).", "HSE06 single point, 4 runs (168 atoms): 489 to 774 s each on 16 vCPUs (AMD EPYC)."]}